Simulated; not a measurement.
{"film": "amorphous In–Ga oxide (In:Ga = 1:5)", "defect": "an oxygen vacancy", "method": "Plane-wave PAW DFT in VASP 6.6.1, with the potentials In_d, Ga_d_GW, Zn, O and H, at 450 eV, in a periodic amorphous cell of about 72 metal atoms, made self-consistent at the one k-point (¼, ¼, ¼). Each run begins with a rough one in PBEsol, which in a charged cell gives a BRMIX warning, as it starts from neutral atoms. Every run is a single point at a structure that r²SCAN relaxed in our DFT code, in a cell that a learned potential had quenched. A defect's structure is a minimum from a search about one site. It needn't be the lowest there, nor its charge the stable one. The cell has one defect for about 100 O, and a uniform background cancels any charge. Its O are matched to the perfect film's by the least movement, which also names any vacant site, and a distance from the defect is from the nearest of that site and its H. r²SCAN and LAK are meta-GGAs, and HSE06 is a screened hybrid. A quadrupole coupling, as NMR sees it, is C_Q = eQV_zz/h, where V_zz is the largest principal value in size of the electric field gradient at the nucleus, with the atoms at rest and no spin. η is that tensor's asymmetry, from 0 to 1, and near 1 the sign of C_Q means little. Q is 2.85783 for ²H, −25.58 for ¹⁷O, 772 for ¹¹⁵In, 107 for ⁷¹Ga and 122 for ⁶⁷Zn, in mb (Pyykkö, Mol. Phys. 116, 1328, 2018), the last good to 8%. The cores are frozen, so their polarisation is left out. The atoms described are any H, any hydroxyl's O, the nearest metal to any H on metal and, where electrons are trapped, the nearby metal or pair of metals whose spheres gain most s electrons in r²SCAN. Beside an H, those must also match the metals that hold the electrons in our DFT code. If that leaves no O or no metal, the most changed one is added, which is that within 4 Å whose 1s level the defect moves most, up or down. In, Ga and Zn count as bonded to O within 2.65, 2.35 and 2.5 Å, and to H within 2.45, 2.2 and 2.25, and H to O within 1.3.", "film's_making": "The film is modelled by 8 cubic, periodic and stoichiometric cells of 180 atoms, with no surface and no hydrogen of their own. A learned potential cooled each from a melt, at 10 K/ps from 1,900 to 700 K, at no pressure. r²SCAN relaxed the cells to zero pressure, though a cube keeps a shear stress of about 1 GPa, and aged them: it put a vacancy (neutral, and +2) or a proton at each O, or a hydride beside each metal atom, relaxed, undid that and relaxed again, and kept any form that was over 0.04 eV lower with no O–O or metal–metal bond. A wider search can still find lower ones. A sputtered or ALD film isn't made so, and its structure may differ.", "known_errors": "Against PySCF's r²SCAN with all electrons in 11 small molecules, the gradients at In, Ga and Zn were on average 10 to 12% too small with the usual potentials, and 2 to 4% with semicore ones, which free the next s and p shells. With either they were about 4% too small at O, and 3% too large at H. In four cells of amorphous InGaZnO₄, semicore potentials raised In's by 10%, Ga's by 9% and Zn's by 4%. No value here is corrected for that. In five defects' cells with the usual potentials, a cutoff of 600 eV or four k-points moved an element's in r²SCAN by under 1% on average. No larger cell was tried, and no second code has repeated a film.", "lab_check": "Against seven measured couplings of Zn, Ga and O in crystalline oxides and hydroxides, r²SCAN's median miss was 20%, which misses our bar of 15%, LAK's 20% and HSE06's 18%. r²SCAN's were 20 to 26% too small at three Ga, 43% at the one Zn, and up to 17% too large at three O. With semicore potentials, which we tried afterwards, its median miss was 18%. We found none at In or H, or in a film.", "series": "Quadrupole couplings: oxygen vacancies in amorphous In–Ga oxide (In:Ga = 1:5)", "cell": {"name": "cell 7, site 123", "atoms_with_no_defect": "In12 Ga60 O108", "side_Å": 12.94, "film's_density_g/cm³": 5.5}, "charge": "+2", "metals_about_the_vacant_site_in_the_perfect_film": "In2Ga2", "atoms_within_4_Å_of_the_defect_or_described_below,_by_their_numbers_in_this_cell,_xyz_in_Å": "the vacant site: 0.00 0.00 0.00; Ga 15: -0.35 1.04 1.25; O 138: -0.30 -0.77 1.51; O 110: 1.39 1.54 0.78; Ga 44: 1.91 0.75 -0.85; O 151: 0.51 0.92 -2.08; In 0: -1.83 -1.35 -1.05; O 88: -1.83 1.66 0.49; O 169: 2.43 -0.92 -0.15; O 103: -0.04 -1.99 -1.97; In 1: 1.79 -1.24 1.88; Ga 59: -1.23 1.88 -2.14; O 154: -2.36 0.45 -2.08; Ga 36: -2.00 -1.65 1.91; O 108: -1.63 -2.93 0.51; O 97: -3.22 -0.91 0.65; O 111: -0.66 3.22 -1.04; O 119: -0.14 1.92 2.92; In 7: 0.84 -0.76 -3.41; O 162: 1.43 -3.19 0.83; Ga 64: 1.73 1.93 2.65; O 124: -2.47 0.15 2.90; Ga 24: -3.32 1.14 1.57; Ga 49: 2.72 -2.73 -0.51; O 82: 2.05 0.28 3.33; Ga 28: -0.18 -3.94 0.14", "about_this_form": ["The film doesn't go back once this defect is undone, so its changes include a lasting rearrangement."], "nuclei": [{"nucleus": "¹⁷O of atom 110", "is": "the most changed O within 4 Å", "neighbours_(and_how_many_O_each_metal_has)": "Ga at 1.88 Å (4 O), Ga at 1.88 Å (4 O), Ga at 1.94 Å (4 O)", "from_the_defect_Å": 2.22, "in_the_perfect_film": "Ga at 1.87 Å (4 O), Ga at 1.94 Å (5 O), Ga at 1.96 Å (5 O)", "moved_from_there_Å": 0.57, "in_the_perfect_film_in_r²SCAN": {"C_Q_MHz": 4.48, "η": 0.98}, "C_Q_MHz": {"r²SCAN": 5.65, "LAK": 5.36, "HSE06": 5.8}, "η": {"r²SCAN": 0.49, "LAK": 0.46, "HSE06": 0.5}}, {"nucleus": "⁷¹Ga of atom 64", "is": "the most changed metal within 4 Å", "neighbours": "O at 1.78, 1.82, 1.89 and 1.94 Å; nearest metal Ga at 2.66 Å", "from_the_defect_Å": 3.71, "in_the_perfect_film": "O at 1.80, 1.82, 1.87 and 1.89 Å; nearest metal Ga at 2.75 Å", "moved_from_there_Å": 0.31, "in_the_perfect_film_in_r²SCAN": {"C_Q_MHz": 16.6, "η": 0.9}, "C_Q_MHz": {"r²SCAN": -25.5, "LAK": -25.5, "HSE06": -26.5}, "η": {"r²SCAN": 0.84, "LAK": 0.84, "HSE06": 0.84}}], "other_atoms_within_4_Å": {"columns": "the atom (and its neighbours), its distance from the defect in Å, C_Q in MHz in the perfect film in r²SCAN, the same here in r²SCAN, LAK and HSE06, and η here in r²SCAN", "rows": ["Ga 15 (4 O, was 5 O) 1.67 -16.2 21.2 21.5 22.1 0.94", "O 138 (InGa2) 1.72 5.30 4.52 4.22 4.72 0.45", "Ga 44 (4 O, was 5 O) 2.22 12.9 16.6 16.5 17.2 0.27", "O 151 (InGa2) 2.33 5.61 5.61 5.26 5.85 0.83", "In 0 (5 O) 2.50 136 177 175 190 0.31", "O 88 (Ga3) 2.52 6.86 3.70 3.54 3.78 0.62", "O 169 (InGa2) 2.60 4.56 5.78 5.43 5.98 0.62", "O 103 (In2Ga) 2.80 4.23 4.54 4.18 4.78 0.88", "In 1 (6 O) 2.88 211 -132 -130 -138 0.49", "Ga 59 (4 O) 3.10 22.9 -32.6 -32.7 -33.9 0.95", "O 154 (InGa2) 3.18 6.06 6.34 5.94 6.55 0.10", "Ga 36 (5 O, was 4 O) 3.23 -10.8 10.3 10.4 10.8 0.97", "O 108 (InGa2) 3.39 4.67 3.27 2.97 3.44 0.92", "O 97 (InGa3, was Ga3) 3.41 3.10 3.00 2.89 3.14 0.53", "O 111 (Ga3) 3.44 5.34 6.01 5.68 6.16 0.13", "O 119 (Ga3) 3.50 4.95 4.68 4.44 4.79 0.80", "In 7 (5 O) 3.59 161 214 210 225 0.37", "O 162 (InGa3) 3.59 3.14 4.21 3.98 4.31 0.23", "O 124 (Ga3) 3.81 5.32 5.06 4.80 5.14 0.18", "Ga 24 (5 O, was 4 O) 3.85 -19.1 24.4 24.5 25.2 0.98", "Ga 49 (4 O) 3.89 21.9 19.4 19.5 20.2 0.81", "O 82 (In2Ga) 3.92 5.03 3.95 3.61 4.18 0.40", "Ga 28 (4 O) 3.95 21.7 25.0 25.1 25.8 0.28"]}, "run_times": ["r²SCAN ground state, with core levels and field gradients, in VASP, 2 runs (179 to 180 atoms): 568 to 609 s each on 16 vCPUs (Intel Xeon).", "LAK ground state, with core levels and field gradients, in VASP (179 atoms): 756 s on 16 vCPUs (Intel Xeon).", "HSE06 ground state, with core levels and field gradients, in VASP (179 atoms): 3,271 s on 16 vCPUs (Intel Xeon)."]}